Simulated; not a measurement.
{"formula": "RbK2LiPb4", "space_group": "Cmcm", "property": "electric field gradients and quadrupole couplings", "method": {"name": "r²SCAN", "program": "dft", "known_error": "In our tests on 74 crystals, 83 quadrupole couplings of various elements lay typically 10% from the measured ones, and within 25% four times in five, though small ones can be far off."}, "notes": ["The gradients are for atoms at rest. Vzz is the tensor's principal value of largest size. A coupling is the size of eQVzz/h, for the isotope's tabulated quadrupole moment Q (Stone, IAEA, INDC(NDS)-0833, 2021). A site's number counts its element's sites in the structure's order.", "Spin–orbit coupling is left out, which can move the gradients at and beside Pb. In our tests it moved some heavy elements' by next to nothing, and Bi's in Bi₂Se₃ by over half.", "We haven't compared a gradient at Pb1 and Pb2 with measurement, so the known error doesn't cover it.", "The remaining notes are on the crystal's structure and ground state.", "Without spin–orbit coupling, the gap in r²SCAN of a compound of Pb, Bi or Po can be far wider than the real one, as it is in PbTe and Bi₂Te₃."], "values": {"sites": {"Rb": {"Vzz_1e21_V_per_m2": -1.1, "asymmetry": 0.62, "isotope": "87Rb", "quadrupole_coupling_size_MHz": 3.57, "highest_NQR_line_MHz": 1.89}, "K": {"Vzz_1e21_V_per_m2": -0.94, "asymmetry": 0.59, "isotope": "39K", "quadrupole_coupling_size_MHz": 1.37, "highest_NQR_line_MHz": 0.726}, "Li": {"Vzz_1e21_V_per_m2": -0.14, "asymmetry": 0.03, "Vzz_axis": "at 36° to its shortest bond (to Pb)", "isotope": "7Li", "quadrupole_coupling_size_MHz": 0.135, "highest_NQR_line_MHz": 0.068}, "Pb1": {"Vzz_1e21_V_per_m2": -12.2, "asymmetry": 0.65}, "Pb2": {"Vzz_1e21_V_per_m2": 21.1, "asymmetry": 0.42}}}, "structure": {"cell": {"a": 7.062, "b": 16.041, "c": 10.547}, "sites": [["Rb", "4c", 0, 0.2217, 0.25], ["K", "8f", 0, 0.3873, 0.5402], ["Li", "4a", 0, 0, 0], ["Pb", "8f", 0, 0.1701, 0.6056], ["Pb", "8g", 0.2263, 0.9663, 0.25]], "relaxed_in": "r²SCAN", "starting_structure": "a calculated one, made by putting other elements into a structure from the Materials Project or the Crystallography Open Database and relaxing it with the learned potential PET-OMat"}, "ground_state": {"method": "r²SCAN", "program": "dft", "energy_above_hull_meV_per_atom": 0, "magnetic_order": "none"}, "notes_on_the_results": {"notes": ["Among the atoms of Li, Vzz lies along 2 different directions."]}, "run_times": {"this_property": ["r²SCAN single point with electric field gradients (16 atoms, 72 k-points): 27 s on 4 vCPUs (Intel Xeon)."]}}